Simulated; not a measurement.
{"film": "TiN", "face": "TiN(100)", "precursor": "Ti(CH3CH(CH3)O)4", "co_reactants": ["N2H4"], "about": "A calculated cycle of thermal atomic layer deposition (ALD), in growth on one face of the film itself, so it says nothing of nucleation on another material. Its values are calculated, and use a measurement only where they say so. The precursor and the process may never have been tried, and volatility wasn't calculated. * marks an adsorbed species, (g) a gas and (s) a solid. Formulas show which atoms are joined, and no multiple bonds.", "caveat": "In rev-vdW-DF2's tests of this slab with Cl, CO and an adatom, a finer k-mesh than the energies' moved an energy of adsorption by up to 0.03 eV (1.4%), a wider cell (where the site was the same) by 0.010 eV (0.5%), and more held layers by 0.12 eV (6.2%), where the percentages are of those energies' mean size. Its low work function can bring the program's warning of density in the vacuum, but 7.5 Å more vacuum moved the energies of NH₃, NH₂ and Br by under 0.001 eV (0.1% of their binding). Vibrations are taken on a rigid slab, so by the reduced mass the stretch of a bond to one of its N, other than H's, can be a quarter or more too low.", "series": ["Thermal ALD on TiN(100) with N2H4, in which the metal's precursor changes", "Thermal ALD on TiN(100) from Ti(CH3CH(CH3)O)4, in which the co-reactant changes", "Thermal ALD from Ti(CH3CH(CH3)O)4 and N2H4, in which the film or its face changes"], "conditions": "Ti(CH3CH(CH3)O)4 at 10 Pa for 2 s, then N2H4 at 100 Pa for 10 s, each followed by 5 s in vacuum.", "method": {"slab": "The slab was cut from the crystal at rev-vdW-DF2's lattice (a = 4.230 Å), and is 6.4 Å thick, with its lowest 50% of atoms held and N and Ti outermost. In rev-vdW-DF2 it had the lowest surface energy of 6 endings with the film's own formula, of 6 low-index faces that aren't polar, each in its smallest cell.", "dft": "Plane-wave PAW DFT in our DFT code. Each adsorbed fragment and each step was calculated alone on a slab about 11 to 14 Å wide. Learned potentials proposed poses and paths, and rev-vdW-DF2 gave the structures and the adsorbates' harmonic vibrations. r²SCAN+rVV10, optB88-vdW and RPBE are single points on those. optB88-vdW is close kin to rev-vdW-DF2, so their agreement shows little. RPBE has no dispersion, and can leave a molecule unbound on those structures, which acts as a false barrier to its landing, so its kinetics means little for bulky precursors.", "network": "The steps were listed by rule: the loss of each ligand, the scissions of small fragments, chosen transfers of H and of ligands, and the ways to volatile products. A step outside that list may be faster. A metal complex or silane that any of our cycles doses is taken only in the pose in which it lands, even where a step makes it on the face. Some have a form that is lower by 0.2 to about 2 eV, so such a step can be far too slow. A larger ligand breaks down only by the one or two routes that a rough search with the learned potential PET-MAD found easiest, and takes H in one order. That choice matters: for one Ru precursor, adding other cycles' carbon fragments cut the growth 7 to 600 times, and the precursor's own deposition thousands of times. On a nitride the metal can also take one NH3, or a fragment of it, which may have fewer H as ligands leave. It keeps that while its other ligands leave in one assumed order. The metal and its N then join a nitride as at a kink, bare or with one adsorbed O, or in the further run with one halogen, and nitrides can grow in every run. No N bridges two adsorbed metal atoms, and the slab's own N can be bonded to, but leaves only by way of the solid. An amine or a hydrazine gives the metal N only by breaking on the face. For crowding, species with only N, H and the metal count as a co-reactant's, whichever reactant brought their N.", "rates": "Harmonic transition-state theory, on the adsorbates' own modes less a saddle's lowest, with those under 50 cm⁻¹ raised to that, and ideal gases with their full entropy. There's no tunnelling, and equivalent paths count once. Diffusion and a molecule's landing in its adsorbed state are assumed to have no barrier. An atom joins or leaves a solid, with no barrier, as a bare adatom. On a flat face a lone one usually lies well above the solid, so the last ligand may leave more easily at a real step or island. A metal atom can also do so with one of the face's O, as at a kink, and in a further run with one halogen. Either can give etching, which may or may not be real. Where DFT's layers of a compound film's own elements, or of Al or Zn, gather into islands, atoms also pass straight between those and the solids, which can speed etching as well as growth, though a step's values are a lone adatom's. Other atoms first have to leave theirs.", "simulation": "Our own mean-field rate equations, with 15 sites a nm² and nothing fitted to measurements, ran from the clean face for up to 100 cycles. Residues can go on building up for thousands, so even a growth that isn't marked as still changing may later fall, or stop. By-products never return, one with a metal, Si or B but no C or H leaves no faster than its vapour pressure in that functional allows (where it isn't also a reactant, and the calculated solids and 100 Pa of O2 can make it up; RPBE's is often many powers of ten above the others', and can give false etching), and the face keeps its structure. In a cycle, residues stay on top and block the face, and a solid that their chemical potentials favour is only noted. The precursor was also run by itself, on the steps that all its cycles on this face share, and once more with its metal's carbides, nitrides, oxides and phosphides free to grow and one atomic layer of the film within reach. Any carbon of its own can also become graphite, with no barrier, in a third such run, and in no other. In those three its own O, and its N except on a nitride, are crowded as its other fragments are. No other solid has a surface of its own, so the model can miss the growth of an oxide that ends a real window. The cycles ended sooner only where they repeated exactly, or were very slow to integrate. Any others are marked as still changing if their deposit varied by over 5% plus 0.005 atoms a nm² in the last 30, unless they swing. A swing's mean can depend on the time steps. The metal and each calculated compound of the film's two elements can grow, with no barrier to nucleation or to mixing, though a bare metal atom reaches a compound only through its pure solid, and one atomic layer of the earlier film can react in each cycle, or in the whole of a reactant's run by itself. Many windows rest on that depth. Bare foreign adatoms that are under 1e-20 a site name no solid, unless the face also holds islands of them, or bare carbon chains.", "crowding": "A fragment's binding weakens as in DFT's layers of it, or of one with the same two or more atoms other than H, and steeply beyond the densest, which a small cell can make too sharp for a large ligand. Any other, and NH3, is raised by the layer's spreading pressure times its van der Waals footprint, and if it's volatile by at most its binding. Any attraction in DFT's layers is left out, unless single atoms gather into islands. A gas with a calculated vapour pressure counts as volatile above 1e-4 Pa, a sharp switch that can itself start or stop the growth. Only this cycle's own layers lend their curves, so another cycle on this face may crowd the same fragment differently. A molecule that may lie on top of the layer takes almost no room, so one that evaporates slowly can pile up past a layer. A metal complex's saddle is raised as its reactants are, and any other by the mean of its two sides. There are no hydrogen bonds between unlike species, so NH3 and H2O are hindered too much. In 5678 of our rev-vdW-DF2 calculations of a fragment or a saddle in a layer of another, made after this rule was chosen, the mean rise was 0.52 eV, and 0.80 eV by this rule, whose mean error was 0.50 eV (77% of the rises' mean size). 40% of those layers were of O, CO, Cl or F, and 75% on pure metals. A full layer can jam, since a step's products need their whole size in it, which can give a false lack of growth. Growth can be very sensitive to those sizes: making one residue 7% smaller cut one cycle's a hundredfold, and giving fragments that differ only in H their own sizes, in place of one, moved some onsets by over 200 K, in several functionals alike. The model also assumes that H crowds only H, that bare metal atoms crowd only each other, that a co-reactant's own O, N, halogen, Si, B, Al or Zn species crowd only each other (but for O beside a halide or oxide precursor), and that all the rest crowd each other. In DFT's layers those groups do crowd each other. The assumption stands in for a real layer's defects and for reactions on top of it, so the groups' amounts can add up to more than a real face holds. One further run has a single group. Where a layer was calculated in two cells, and its lone fragment binds more strongly in the wider one than in the narrower, that gain is left out, as is any smaller repulsion."}, "checks_against_measurements": ["This model missed our pass mark against published processes (70% of each outcome right, and temperatures within 50 K, better than guessing their median and 75% in order). So did an earlier version, whose cases guided its changes. It ran at its own doses, on flat faces, and is fitted to no case, but wasn't built blind to any. Growth counted, self-limited or not, at any temperature that the paper tried, unless one foreign solid stayed favoured. The figures are rev-vdW-DF2's. Its new cases are too few for a pass. Of 6 processes that grew the metal, it grew it in 3, but all of those are just old cases with one more dose. In 6 that grew an oxide or a nitride, it grew no metal, but nothing else either. For 7 precursors, its temperatures of decomposition were a mean 219 K from the published ones (42% of the absolute temperature; +162 K with its sign), or 120 K (23%; +40 K) if their carbon can become graphite, against 85 K for guessing their median. Many of the published ones are only upper bounds, and one is disputed. On the old cases, which are no test of the changes, it grew the metal in 19 of the 24 that did (RPBE in 4, and rev-vdW-DF2 in 2 if every adsorbate crowds every other), and wrongly in 3 of the 11 that didn't. It was off by 78 K (16%; +58 K) in 18 lowest reported temperatures of growth, against 47 K for guessing, and by 267 K (50%; +255 K) in 8 of decomposition, or 126 K (24%; +37 K) with graphite, against 86 K. Temperatures outside 50 to 650 °C count as those ends, and without graphite 9 of the 15 precursors didn't decompose below 650 °C. Most of the processes that grew the metal burn the ligands of Ru, Rh or Ir, and none confirms the model's growth from a chloride, or of a silicide or an aluminide.", "The model also missed our pass mark on published processes for Co, Cu, Ni, Pt, W and four nitrides, with no silicide or aluminide among them. They were listed beforehand, but the model was then changed after runs on closely related cycles, and a few weren't calculated. In rev-vdW-DF2 it grew the metal in 13 of 15 that did (7 if every adsorbate crowds every other, and 4 in RPBE), though two of those were only a Cu precursor's own decomposition. The count stayed at 13 until more of nitrogen's steps were added, which made it 14, but that came after these results had been seen, so the gain is no test. It grew the metal in just 2 of 12 more that had been set aside as poorer tests. It grew a conducting nitride in 2 of 10 that did, and only from 450 °C. Of 28 that gave an oxide, another nitride or nothing, it wrongly grew the conductor in 11 (4 with that crowding), and nothing in 14. With O₂ or O₃ as the only co-reactant, all 12 processes of Co, Cu, Ni and W really gave oxides, but it gave the metal in 7. It was off by a mean 122 K (23% of the absolute temperature; +89 K with its sign) in 11 lowest reported temperatures of growth, most of all on the nitrides, against 79 K for guessing their median. In 11 temperatures of decomposition, many only bounds and none on Cu or Ni, it was off by 264 K (51%; +264 K), or 135 K (26%; +84 K) with graphite, against 66 K. Those figures count as 650 °C the 2 that didn't grow below that, and the 7 that didn't decompose (1 with graphite).", "Against the tabulated enthalpies of 26 whole reactions of 12 precursors (halides, carbonyls and RuO₄), for each molecule of precursor, the mean absolute error was 1.57 eV (47% of the mean size) in rev-vdW-DF2, 1.59 (47%) in r²SCAN+rVV10, 1.94 (57%) in optB88-vdW and 1.76 (52%) in RPBE. Every one was too far uphill in every method, so the methods' spread doesn't show this error. VASP repeated three of them in all but RPBE, and was a further 0.05 to 0.36 eV uphill (2% to 13% of the error). In rev-vdW-DF2, 93 differences between them of over 0.3 eV (5.1 on average) were 15% off, and 95% had the right sign. So rev-vdW-DF2 missed our pass mark (0.5 eV and 15%). For 3 that burn two precursors' ligands, the mean absolute error was 5.53 eV (8.9% of the mean size) in rev-vdW-DF2, 4.46 (7.1%) in r²SCAN+rVV10, 5.67 (9.1%) in optB88-vdW and 4.88 (7.8%) in RPBE. So rev-vdW-DF2 missed our pass mark (the same).", "Against 15 barriers of small molecules on Ru, Rh, Ir and NiAl, derived from measurements (three are those of functionals that match molecular beams, one of them RPBE), the mean absolute error was 0.41 eV (46% of the mean size) in rev-vdW-DF2, 0.50 (55%) in r²SCAN+rVV10, 0.35 (39%) in optB88-vdW and 0.16 (18%) in RPBE. On average rev-vdW-DF2 put the 7 from the gas 0.56 eV (77%) too low, the 5 splittings on the surface 0.29 eV (31%) too low and the 3 recombinations 0.28 eV (22%) too high. In rev-vdW-DF2, 29 differences between them of over 0.2 eV (0.87 on average) were 58% off, and 86% had the right sign. So rev-vdW-DF2 missed our pass mark (0.2 eV and 25%, with differences under 50% off and 85% right in sign). RPBE met it. Trends between faces are barely tested. No measured case had a halogen, a precursor or a large ligand, or was on Mo or a silicide.", "Against 9 binding energies of H, O and small molecules on Ru, Rh and Ir, derived from measurements, the mean absolute error was 0.33 eV (29% of the mean size) in rev-vdW-DF2, 0.49 (43%) in r²SCAN+rVV10, 0.33 (29%) in optB88-vdW and 0.29 (25%) in RPBE. In rev-vdW-DF2, all of them were too strong. RPBE's error is mostly that of NH₃ and two alkanes, which it binds too weakly or not at all. In rev-vdW-DF2, 7 differences between them of over 0.2 eV (0.61 on average) were 25% off, and 100% had the right sign. So rev-vdW-DF2 missed our pass mark (0.2 eV and 25%, with differences under 50% off and 85% right in sign). Trends between faces are barely tested. No measured case had a halogen, a precursor or a large ligand, or was on Mo or a compound."], "this_network": {"fragments": 103, "steps": {"with a saddle": 198, "with no saddle on their lowest proposed path": 5, "with an estimated top": 3}, "layers": 18}, "how_steps_are_given": "Each functional's list is the reaction energy and the barrier (electronic, in eV), and log10 of the rate constant per second at 200, 300 and 400 °C. All are for the bare face, and count from reactants that lie apart, so crowding changes them. A rate is the constant times each reactant's coverage, and a landing's is for one site at its dose's pressure. The bonds and the prefactor are rev-vdW-DF2's, and the prefactor goes with the electronic barrier at 300 °C. The lists of fastest steps rank only scissions, chosen transfers and desorption, and not additions or most other reverse steps, which may be faster.", "cycle": {"simulation": "rev-vdW-DF2's at 425 °C", "outcome": "self-limited growth", "its last cycle's balance for each Ti atom, to two figures, without traces but with side reactions, which an endless supply of gas can make huge": "Ti(CH3CH(CH3)O)4(g) + 4e+07 N2H4(g) → TiN(s) + 0.14 CH3CH(CH3)OH(g) + 2.9 CH3C(CH3)O(g) + 0.1 CH3CH2CH3(g) + 0.87 CH3CHCH2(g) + 100000 NHNH(g) + 1.2 H2(g) + 1.3e+07 N2(g) + 5.4e+07 NH3(g) + 0.92 H2O(g)", "route": "One closed route along that cycle's net flows, for one unit of TiN. Others run beside it, so its net reaction needn't be the balance.", "net": {"reaction": "Ti(CH3CH(CH3)O)4(g) + 7/2 N2H4(g) → TiN(s) + 4 CH3C(CH3)O(g) + 6 NH3(g)", "electronic energy, and free energy at 200, 300 and 400 °C with each gas at 1 bar, in eV": {"rev-vdW-DF2": [-2.39, -7.14, -8.02, -8.89], "r²SCAN+rVV10": [-2.4, -7.15, -8.03, -8.9], "optB88-vdW": [-2.24, -6.99, -7.87, -8.74], "RPBE": [-3.32, -8.08, -8.95, -9.83]}, "agreement": "The functionals agree on the sign at 300 °C, where they differ by up to 1.08 eV, or 13% of its mean size."}, "doses": [{"dose": "Ti(CH3CH(CH3)O)4", "sum": "Ti(CH3CH(CH3)O)4(g) + TiO(CH3CH(CH3)O)* + O* → TiO(CH3CH(CH3)O)3* + TiO(CH3CH(CH3)O)2*", "steps": [{"step": "Ti(CH3CH(CH3)O)4(g) → Ti(CH3CH(CH3)O)4*", "rev-vdW-DF2": [-3.91, 0.0, 3.7, 3.6, 3.6], "r²SCAN+rVV10": [-4.61, 0.0, 3.7, 3.6, 3.6], "optB88-vdW": [-4.37, 0.0, 3.7, 3.6, 3.6], "RPBE": [-0.33, 0.0, -3.4, -3.9, -4.2]}, {"step": "Ti(CH3CH(CH3)O)4* → TiO(CH3CH(CH3)O)3* + CH3CHCH3*", "rev-vdW-DF2": [-0.27, 1.17, 2.6, 4.6, 6.0], "r²SCAN+rVV10": [-0.52, 1.16, 2.7, 4.6, 6.0], "optB88-vdW": [-0.32, 1.12, 3.0, 5.0, 6.3], "RPBE": [-0.64, 1.14, 2.9, 4.8, 6.2], "bonds_at_the_saddle": "C–O 2.09 Å", "log10_prefactor": 14.8}, {"step": "CH3CHCH3* + O* → CH3CH(CH3)O*", "rev-vdW-DF2": [-0.35, 1.45, -0.9, 1.8, 3.7], "r²SCAN+rVV10": [-0.13, 1.62, -2.7, 0.4, 2.5], "optB88-vdW": [-0.2, 1.5, -1.4, 1.4, 3.4], "RPBE": [-0.31, 1.24, 1.4, 3.7, 5.3], "bonds_at_the_saddle": "C–O 2.30 Å", "log10_prefactor": 14.6}, {"step": "TiO(CH3CH(CH3)O)* + CH3CH(CH3)O* → TiO(CH3CH(CH3)O)2*", "rev-vdW-DF2": [-1.24, 0.74, 4.3, 5.7, 6.6], "r²SCAN+rVV10": [-1.2, 0.78, 3.8, 5.3, 6.3], "optB88-vdW": [-1.21, 0.72, 4.5, 5.8, 6.8], "RPBE": [-1.07, 0.98, 1.7, 3.5, 4.8], "bonds_at_the_saddle": "Ti–O 3.40 Å", "log10_prefactor": 12.2}]}, {"dose": "N2H4", "sum": "TiO(CH3CH(CH3)O)3* + TiO(CH3CH(CH3)O)2* + 7/2 N2H4(g) → TiN(s) + TiO(CH3CH(CH3)O)* + 4 CH3C(CH3)O(g) + 6 NH3(g) + O*", "steps": [{"step": "TiO(CH3CH(CH3)O)3* → TiO(CH3CH(CH3)O)2* + CH3CH(CH3)O*", "rev-vdW-DF2": [0.92, 1.43, -2.2, 0.4, 2.3], "r²SCAN+rVV10": [1.03, 1.54, -3.3, -0.5, 1.5], "optB88-vdW": [0.98, 1.42, -2.1, 0.5, 2.3], "RPBE": [0.32, 1.35, -1.4, 1.1, 2.9], "bonds_at_the_saddle": "Ti–O 3.60 Å", "log10_prefactor": 13.0}, {"step": "TiO(CH3CH(CH3)O)2* → TiO(CH3CH(CH3)O)* + CH3CH(CH3)O*", "times": "2", "rev-vdW-DF2": [1.24, 1.98, -8.4, -4.7, -2.2], "r²SCAN+rVV10": [1.2, 1.98, -8.4, -4.7, -2.2], "optB88-vdW": [1.21, 1.92, -7.8, -4.2, -1.8], "RPBE": [1.07, 2.05, -9.1, -5.3, -2.7], "bonds_at_the_saddle": "Ti–O 3.40 Å", "log10_prefactor": 12.7}, {"step": "TiO(CH3CH(CH3)O)* → TiO* + CH3CH(CH3)O*", "rev-vdW-DF2": [1.43, 1.85, -6.8, -3.4, -1.0], "r²SCAN+rVV10": [1.52, 1.96, -7.9, -4.3, -1.7], "optB88-vdW": [1.43, 1.86, -6.8, -3.4, -1.0], "RPBE": [1.29, 1.83, -6.6, -3.2, -0.8], "bonds_at_the_saddle": "Ti–O 3.62 Å", "log10_prefactor": 12.9}, {"step": "CH3CH(CH3)O* → CH3C(CH3)O* + H*", "times": "4", "rev-vdW-DF2": [1.31, 1.33, 0.1, 2.3, 3.9], "r²SCAN+rVV10": [1.14, 1.38, 0.2, 2.6, 4.3], "optB88-vdW": [1.21, 1.32, 0.9, 3.2, 4.7], "RPBE": [1.56, 1.56, -2.5, 0.2, 2.1], "bonds_at_the_saddle": "C–H 2.51 Å", "log10_prefactor": 14.1}, {"step": "CH3C(CH3)O* → CH3C(CH3)O(g)", "times": "4", "rev-vdW-DF2": [0.96, 0.96, 8.7, 10.4, 11.5], "r²SCAN+rVV10": [1.32, 1.32, 4.9, 7.2, 8.8], "optB88-vdW": [1.14, 1.14, 6.7, 8.8, 10.1], "RPBE": [-0.02, 0.0, 13.0, 13.1, 13.1], "log10_prefactor": 18.8}, {"step": "N2H4(g) → N2H4*", "times": "7/2", "rev-vdW-DF2": [-1.09, 0.0, 5.2, 5.1, 5.1], "r²SCAN+rVV10": [-1.19, 0.0, 5.2, 5.1, 5.1], "optB88-vdW": [-1.13, 0.0, 5.2, 5.1, 5.1], "RPBE": [-0.27, 0.0, 3.2, 2.9, 2.8]}, {"step": "N2H4* → 2 NH2*", "times": "7/2", "rev-vdW-DF2": [-1.46, 0.41, 9.9, 10.5, 10.9], "r²SCAN+rVV10": [-1.8, 0.47, 9.2, 10.0, 10.5], "optB88-vdW": [-1.63, 0.35, 10.5, 11.0, 11.4], "RPBE": [-1.76, 0.4, 10.0, 10.6, 11.0], "bonds_at_the_saddle": "N–N 1.79 Å", "log10_prefactor": 14.1}, {"step": "TiO* → Ti(s) + O*, as at a kink, with no saddle by assumption", "reaction_energy_eV": {"rev-vdW-DF2": 0.08, "r²SCAN+rVV10": -0.1, "optB88-vdW": 0.05, "RPBE": -0.38}}, {"step": "2 NH2* → NH3* + NH*", "rev-vdW-DF2": [0.42, 0.42, 8.0, 8.9, 9.6], "r²SCAN+rVV10": [0.51, 0.51, 7.0, 8.1, 8.9], "optB88-vdW": [0.43, 0.43, 7.8, 8.8, 9.5], "RPBE": [0.42, 0.46, 7.8, 8.5, 9.0], "bonds_at_the_saddle": "N–H 1.29 Å, N–H 1.34 Å", "log10_prefactor": 12.6}, {"step": "NH2* + NH* → NH3* + N*", "rev-vdW-DF2": [0.68, 0.83, 3.1, 4.5, 5.5], "r²SCAN+rVV10": [0.97, 1.08, 0.4, 2.3, 3.6], "optB88-vdW": [0.91, 1.07, 0.5, 2.4, 3.7], "RPBE": [1.06, 1.3, -1.9, 0.4, 2.0], "bonds_at_the_saddle": "N–H 1.23 Å, N–H 1.40 Å", "log10_prefactor": 11.8}, {"step": "NH2* + H* → NH3*", "times": "4", "rev-vdW-DF2": [-0.78, 0.28, 8.8, 9.4, 9.8], "r²SCAN+rVV10": [-0.55, 0.47, 6.7, 7.7, 8.3], "optB88-vdW": [-0.64, 0.44, 7.1, 8.0, 8.6], "RPBE": [-0.67, 0.43, 7.2, 8.1, 8.7], "bonds_at_the_saddle": "N–H 1.51 Å", "log10_prefactor": 11.8}, {"step": "NH3* → NH3(g)", "times": "6", "rev-vdW-DF2": [0.86, 0.86, 7.0, 8.4, 9.3], "r²SCAN+rVV10": [0.93, 0.93, 6.2, 7.7, 8.8], "optB88-vdW": [0.89, 0.89, 6.7, 8.1, 9.1], "RPBE": [0.37, 0.37, 12.2, 12.7, 13.0], "log10_prefactor": 15.9}, {"step": "Ti(s) + N* → TiN(s)", "reaction_energy_eV": {"rev-vdW-DF2": -4.82, "r²SCAN+rVV10": -5.01, "optB88-vdW": -4.89, "RPBE": -4.43}}]}]}, "competing_reactions": {"fastest_steps_of_each_reactant_and_ligand": {"Ti(CH3CH(CH3)O)4*": [{"step": "Ti(CH3CH(CH3)O)4* → TiO(CH3CH(CH3)O)3* + CH3CHCH3*", "values": "as above"}, {"step": "Ti(CH3CH(CH3)O)4* → Ti(CH3CH(CH3)O)3* + CH3CH(CH3)O*", "rev-vdW-DF2": [1.26, 1.59, -2.9, 0.0, 2.0], "r²SCAN+rVV10": [1.48, 1.73, -4.4, -1.2, 1.0], "optB88-vdW": [1.37, 1.6, -3.1, -0.1, 1.9], "RPBE": [0.16, 1.29, 0.2, 2.6, 4.2], "bonds_at_the_saddle": "Ti–O 3.66 Å", "log10_prefactor": 13.9}, {"step": "Ti(CH3CH(CH3)O)4* + H* → Ti(CH3CH(CH3)O)3* + CH3CH(CH3)OH*", "note": "Its top is the highest of several saddles.", "rev-vdW-DF2": [1.48, 1.64, -4.9, -1.5, 0.8], "r²SCAN+rVV10": [1.95, 2.01, -8.8, -4.8, -2.0], "optB88-vdW": [1.73, 1.78, -6.4, -2.8, -0.2], "RPBE": [0.42, 1.14, 0.4, 2.9, 4.5], "bonds_at_the_saddle": "Ti–O 3.91 Å, O–H 0.99 Å", "log10_prefactor": 12.9}, {"step": "Ti(CH3CH(CH3)O)4* → Ti(CH3CH(CH3)O)4(g)", "rev-vdW-DF2": [3.91, 3.91, -18.0, -10.8, -5.8], "r²SCAN+rVV10": [4.61, 4.61, -25.4, -16.9, -11.0], "optB88-vdW": [4.37, 4.37, -22.9, -14.9, -9.3], "RPBE": [0.33, 0.33, 13.0, 13.1, 13.1], "log10_prefactor": 23.6}], "N2H4*": [{"step": "N2H4* → 2 NH2*", "values": "as above"}, {"step": "CH3CH(CH3)O* + N2H4* → CH3CH(CH3)OH* + NH2NH*", "rev-vdW-DF2": [0.61, 0.61, 7.2, 8.4, 9.2], "r²SCAN+rVV10": [0.63, 0.63, 6.9, 8.2, 9.1], "optB88-vdW": [0.62, 0.62, 7.1, 8.3, 9.1], "RPBE": [0.56, 0.56, 7.1, 7.9, 8.5], "bonds_at_the_saddle": "N–H 1.58 Å, O–H 1.09 Å", "log10_prefactor": 13.7}, {"step": "N2H4* → N2H4(g)", "rev-vdW-DF2": [1.09, 1.09, 6.3, 8.1, 9.3], "r²SCAN+rVV10": [1.19, 1.19, 5.2, 7.2, 8.6], "optB88-vdW": [1.13, 1.13, 5.8, 7.7, 9.0], "RPBE": [0.27, 0.27, 13.0, 13.1, 13.1], "log10_prefactor": 17.7}], "CH3CH(CH3)O*": [{"step": "CH3CH(CH3)O* + N2H4* → CH3CH(CH3)OH* + NH2NH*", "values": "as above"}, {"step": "CH3CH(CH3)O* → CH3C(CH3)O* + H*", "values": "as above"}, {"step": "CH3CH(CH3)O* → CH3CHCH3* + O*", "rev-vdW-DF2": [0.35, 1.81, -4.0, -0.8, 1.5], "r²SCAN+rVV10": [0.13, 1.75, -3.4, -0.3, 2.0], "optB88-vdW": [0.2, 1.7, -2.9, 0.1, 2.3], "RPBE": [0.31, 1.56, -1.4, 1.4, 3.4], "bonds_at_the_saddle": "C–O 2.30 Å", "log10_prefactor": 15.1}]}, "the_precursor_alone": {"about": "One dose and purge of the precursor on the clean face at 400 °C, in rev-vdW-DF2's simulation.", "gases_given_off_less_taken_up_per_nm2": {"Ti(CH3CH(CH3)O)4(g)": -1.8, "CH3C(CH3)O(g)": 1.7, "CH3CHCH2(g)": 1.0, "H2(g)": 1.0, "CH3CH2CH3(g)": 0.71, "CH3CH(CH3)OH(g)": 0.031}, "left_on_each_nm2": {"TiO(CH3CH(CH3)O)2*": 1.7}, "one_of_its_routes": "Ti(CH3CH(CH3)O)4(g) → TiO(CH3CH(CH3)O)2* + CH3C(CH3)O(g) + CH3CH2CH3(g)", "steps": [{"step": "Ti(CH3CH(CH3)O)4(g) → Ti(CH3CH(CH3)O)4*", "values": "as above"}, {"step": "Ti(CH3CH(CH3)O)4* → TiO(CH3CH(CH3)O)3* + CH3CHCH3*", "values": "as above"}, {"step": "TiO(CH3CH(CH3)O)3* → TiO(CH3CH(CH3)O)2* + CH3CH(CH3)O*", "values": "as above"}, {"step": "CH3CH(CH3)O* → CH3C(CH3)O* + H*", "values": "as above"}, {"step": "CH3C(CH3)O* → CH3C(CH3)O(g)", "values": "as above"}, {"step": "CH3CHCH3* + H* → CH3CH2CH3*", "rev-vdW-DF2": [-1.07, 0.38, 8.1, 8.9, 9.5], "r²SCAN+rVV10": [-0.82, 0.6, 5.8, 7.0, 7.9], "optB88-vdW": [-0.97, 0.55, 6.4, 7.5, 8.3], "RPBE": [-1.31, 0.48, 7.1, 8.1, 8.8], "bonds_at_the_saddle": "C–H 1.65 Å", "log10_prefactor": 12.3}, {"step": "CH3CH2CH3* → CH3CH2CH3(g)", "rev-vdW-DF2": [0.35, 0.35, 12.1, 12.6, 12.9], "r²SCAN+rVV10": [0.43, 0.43, 11.3, 11.9, 12.3], "optB88-vdW": [0.45, 0.45, 11.1, 11.7, 12.2], "RPBE": [-0.23, 0.0, 13.0, 13.1, 13.1], "log10_prefactor": 15.7}]}, "by_thermodynamics": {"about": "Each reactant's most favourable overall reaction by itself or with the film, whatever its rate, among the calculated solids and this network's gases, by rev-vdW-DF2's free energy at 300 °C.", "Ti(CH3CH(CH3)O)4": {"reaction": "TiN(s) + Ti(CH3CH(CH3)O)4(g) → 2 TiO2(s) + 5 C(s) + 1/2 N2(g) + 7 CH4(g)", "electronic energy, and free energy at 200, 300 and 400 °C with each gas at 1 bar, in eV": {"rev-vdW-DF2": [-5.05, -9.42, -10.19, -10.95], "r²SCAN+rVV10": [-5.59, -9.96, -10.73, -11.49], "optB88-vdW": [-5.42, -9.79, -10.56, -11.32], "RPBE": [-4.94, -9.31, -10.08, -10.84]}, "agreement": "The functionals agree on the sign at 300 °C, where they differ by up to 0.65 eV, or 6% of its mean size."}, "N2H4": {"reaction": "N2H4(g) → 2 H2(g) + N2(g)", "electronic energy, and free energy at 200, 300 and 400 °C with each gas at 1 bar, in eV": {"rev-vdW-DF2": [-0.21, -1.88, -2.13, -2.38], "r²SCAN+rVV10": [-0.06, -1.73, -1.98, -2.23], "optB88-vdW": [-0.34, -2.0, -2.25, -2.51], "RPBE": [-0.4, -2.07, -2.32, -2.57]}, "agreement": "The functionals agree on the sign at 300 °C, where they differ by up to 0.34 eV, or 16% of its mean size."}}, "decomposition_in_the_gas": {"method": "Single points in Gaussian bases in our DFT code, on PBE0-D3(BJ) structures, for the single steps that a search with the learned potential OrbMol-v2 found likeliest. Saddles have transition-state theory's rates, and bonds that break without one a ceiling, from rejoining at every collision. The rates are for 10 Pa of the vapour in 100 Pa of N2, and are forward ones alone, so less is lost where the products rejoin. Surfaces, chains and routes of several steps aren't counted, and can be far faster. Against 5 measured rates of silanes' and aluminium alkyls' eliminations at high pressure, the rates were off by a mean factor of 18.1 in ωB97M-V, 19.8 in PBE0-D3(BJ) and 86.0 in r²SCAN-D4. As free-energy barriers, in ωB97M-V, 8 differences between them of over 0.2 eV (0.68 on average) were 29% off, and 100% had the right sign. So ωB97M-V missed our pass mark (tenfold, with differences under 50% off and 85% right in sign). No transition metal's rate was checked, nor the slowing at low pressure. These rates aren't in the simulation.", "Ti(CH3CH(CH3)O)4": {"fastest_at_400_°C": "Ti(CH3CH(CH3)O)4 → TiH(CH3CH(CH3)O)3 + CH3C(CH3)O", "log10 of the calculated channels' forward rate per second at 200, 300 and 400 °C": {"ωB97M-V": [-7.2, -3.5, -0.9], "PBE0-D3(BJ)": [-8.4, -4.5, -1.8], "r²SCAN-D4": [-7.6, -3.8, -1.2], "ωB97M(2)": [-7.8, -4.0, -1.3]}}, "N2H4": {"fastest_at_400_°C": "N2H4 → 2 NH2", "doubts": ["The total lacks N2H4 → NHNH + H2, which has no rate but may be faster."], "log10 of a ceiling on the calculated channels' forward rate per second at 200, 300 and 400 °C": {"ωB97M-V": [-16.7, -11.6, -8.0], "PBE0-D3(BJ)": [-16.1, -11.1, -7.6], "r²SCAN-D4": [-13.5, -9.0, -5.9], "ωB97M(2)": [-16.8, -11.7, -8.1], "CCSD(T)": [-15.6, -10.7, -7.3]}}}}, "simulated_growth": {"about": "Simulated every 25 °C. Growth is the metal's atoms a nm² in the last cycle, and counts from 0.15. It's unlimited, as in chemical vapour deposition, if it's over 30 or if a dose of the precursor by itself still deposits over a quarter as much after 200 to 1,900 s of it, on the shared steps, which lack any traps or routes that this cycle's add. That deposit may then still be changing, by tenfold or more. What one reactant deposits otherwise is named at about that share, and etching is a net loss of the metal. Such rates assume an endless supply of gas. Self-limited growth needn't be saturated, since the cycle may clear the residues that stop a reactant by itself. A window is where growth is self-limited, the metal's share of the deposit is within 9 at.% of the film's, the precursor doesn't go on depositing with its residues, and no foreign solid is named. One is named only if it's favoured at the end of every dose (in unlimited growth, of the precursor's), among the elements and the incomplete set of compounds, nearly all binary, that were calculated. The face also has to hold over one atom a nm² of each of its foreign elements, even if only in whole ligands, so a solid may be favoured within a window too. Of several, the one that gains most for each of its atoms is named, though another may be more stable. All four functionals put every checked deposition from a halide, a carbonyl or RuO4 too far uphill, by about half of its enthalpy's mean size, so a lack of growth, or etching, may be false even where they agree.", "doubt": "On a nitride the model has only some of the states through which a real cycle may run, and the metal has to lose its halogens and organic ligands before it joins the film. That can decide the outcome, so a lack of growth may be false. Any metal from the precursor by itself grows at this compound face's rates, though it would soon cover the face, so such growth may be false. The precursor's carbon has no sink in the model's main runs, so any that stays shuts the face, and limits the growth by assumption. A lack of deposition by the precursor alone, or a window's upper end, is therefore no sign that it's stable. In the other limit, if its carbon can also become graphite with no barrier, which may be too easy, the precursor alone first goes on depositing at 450 °C in rev-vdW-DF2. Only bare C atoms and chains become graphite, so any other fragments can jam the face, and delay that by over 100 K.", "rev-vdW-DF2": {"°C": [100, 150, 200, 250, 300, 350, 400], "Ti in a cycle": [0, 0, 0, 0, 0, 0, 0.028], "N in a cycle": [0, 0, 0, 0, 0, 0, 0.028], "Ti from the precursor alone, with no sink for its carbon": [0, 0, 0, 0, 0, 0, 0], "Ti from the precursor alone, if its residues can form solids, and its carbon graphite, with no barrier": [0, 0, 0, 0, 0, 0, 0], "C left in broken ligands by its first dose": [0.91, 0, 0, 0, 0, 0, 0], "at_400_°C_where_the_cycles_give_no_growth": {"left_on_each_nm2": {"TiO(CH3CH(CH3)O)2*": 1.9}, "most_limiting_step": "TiO(CH3CH(CH3)O)* → TiO* + CH3CH(CH3)O*, in the dose and purge of N2H4. Its barrier on the bare face is 1.85 eV. Made ten times faster both ways, it raises the growth a few cycles later from 0.028 to 0.099, the most of 40 tried that pile up no residue. Over the last 20 of 200 more cycles the mean growth is 0.099 with that haste, and 0.028 without."}}, "r²SCAN+rVV10": {"°C": [100, 150, 200, 250, 300, 350, 400], "Ti in a cycle": [0, 0, 0, 0, 0, 0, 0.015], "N in a cycle": [0, 0, 0, 0, 0, 0, 0.015], "Ti from the precursor alone, with no sink for its carbon": [0, 0, 0, 0, 0, 0, 0], "Ti from the precursor alone, if its residues can form solids, and its carbon graphite, with no barrier": [0, 0, 0, 0, 0, 0, 0], "C left in broken ligands by its first dose": [2.5, 0, 0, 0, 0, 0, 0], "at_400_°C_where_the_cycles_give_no_growth": {"left_on_each_nm2": {"TiO(CH3CH(CH3)O)2*": 1.8, "TiO(CH3CH(CH3)O)*": 0.067}, "most_limiting_step": "TiO(CH3CH(CH3)O)* → TiO* + CH3CH(CH3)O*, in the dose and purge of N2H4. Its barrier on the bare face is 1.96 eV. Made ten times faster both ways, it raises the growth a few cycles later from 0.015 to 0.093, the most of 38 tried that pile up no residue. Over the last 20 of 200 more cycles the mean growth is 0.097 with that haste, and 0.015 without."}}, "optB88-vdW": {"°C": [100, 150, 200, 250, 300, 350, 400], "Ti in a cycle": [0, 0, 0, 0, 0, 0, 0.065], "N in a cycle": [0, 0, 0, 0, 0, 0, 0.065], "Ti from the precursor alone, with no sink for its carbon": [0, 0, 0, 0, 0, 0, 0], "Ti from the precursor alone, if its residues can form solids, and its carbon graphite, with no barrier": [0, 0, 0, 0, 0, 0, 0.018], "C left in broken ligands by its first dose": [0.13, 0, 0, 0, 0, 0, 0], "at_400_°C_where_the_cycles_give_no_growth": {"left_on_each_nm2": {"TiO(CH3CH(CH3)O)2*": 1.8, "TiO(CH3CH(CH3)O)*": 0.12, "O*": 0.059}, "most_limiting_step": "TiO(CH3CH(CH3)O)* → TiO* + CH3CH(CH3)O*, in the dose and purge of N2H4. Its barrier on the bare face is 1.86 eV. Made ten times faster both ways, it raises the growth a few cycles later from 0.065 to 0.28, the most of 38 tried that pile up no residue. Over the last 20 of 200 more cycles the mean growth is 0.28 with that haste, and 0.065 without."}}, "RPBE": {"°C": [100, 150, 200, 250, 300, 350, 400], "Ti in a cycle": [0, 0, 0, 0, 0, 0, 0], "N in a cycle": [0, 0, 0, 0, 0, 0, 0], "Ti from the precursor alone, with no sink for its carbon": [0, 0, 0, 0, 0, 0, 0], "Ti from the precursor alone, if its residues can form solids, and its carbon graphite, with no barrier": [0, 0, 0, 0, 0, 0, 0], "C left in broken ligands by its first dose": [0, 0, 0, 0, 0, 0, 0], "at_400_°C_where_the_cycles_give_no_growth": {"left_on_each_nm2": {"NH*": 0.14}}}, "rev-vdW-DF2, if every adsorbate crowds every other": {"50 to 450 °C": "no growth of TiN", "475 °C": "no growth of TiN; the precursor by itself deposits more if its residues can form TiO", "500 to 575 °C": "self-limited growth; the precursor by itself deposits more if its residues can form TiO", "600 °C": "unlimited growth, with solid Ti4O7 favoured; the precursor by itself deposits more if its residues can form TiO", "625 °C": "unlimited growth, with solid Ti3O5 favoured; the precursor by itself deposits more if its residues can form TiO"}}, "one_simulated_cycle": {"about": "Cycle 12 of rev-vdW-DF2's simulation at 425 °C, on each nm². Only the largest amounts are given.", "doses": [{"dose": "Ti(CH3CH(CH3)O)4", "gases_given_off_less_taken_up": {"Ti(CH3CH(CH3)O)4(g)": -0.16, "CH3C(CH3)O(g)": 0.16, "CH3CHCH2(g)": 0.14, "H2O(g)": 0.11, "H2(g)": 0.033, "CH3CH2CH3(g)": 0.016}, "left_after_its_purge": {"TiO(CH3CH(CH3)O)2*": 1.9, "TiO(CH3CH(CH3)O)*": 0.07}, "change_in_solids": {}}, {"dose": "N2H4", "gases_given_off_less_taken_up": {"NH3(g)": 8600000, "N2H4(g)": -6500000, "N2(g)": 2200000, "NHNH(g)": 17000, "CH3C(CH3)O(g)": 0.3, "H2(g)": 0.17, "H2O(g)": 0.039}, "left_after_its_purge": {"TiO(CH3CH(CH3)O)2*": 1.7, "O*": 0.1, "TiO(CH3CH(CH3)O)*": 0.097}, "change_in_solids": {"TiN(s)": 0.16}}]}, "simulated_window_up_to_400_°C": {"rev-vdW-DF2": "none", "r²SCAN+rVV10": "none", "optB88-vdW": "none", "RPBE": "none", "agreement": "No functional has one.", "rev-vdW-DF2, if every adsorbate crowds every other": "none", "solids_within_a_cycle": "At 425 °C rev-vdW-DF2 favours solid Ti7O13 after Ti(CH3CH(CH3)O)4, by 0.68 eV an atom. The model keeps such atoms on top, for another dose to remove, so a real film may be less pure, or that solid."}}